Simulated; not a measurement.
{"property": "adsorption energy", "adsorbate": "SF6", "adsorbate_name": "sulfur hexafluoride", "adsorbate_formula": "F6S", "surface": "bare bixbyite In₂O₃(111)", "series": ["Adsorption of fluorinating gases on bare bixbyite In₂O₃(111), changing the gas", "Adsorption of the compounds MF6 on bare bixbyite In₂O₃(111), changing the central atom M", "Adsorption of SF6 on bare oxides, changing the oxide", "Adsorption of SF6 on bixbyite In₂O₃(111), changing how the surface is ended"], "definition": "The energy of the slab with one adsorbate, less those of the relaxed clean slab and the free adsorbate, so that a negative one means binding. It has no zero-point, thermal or spin–orbit term.", "method": "Plane-wave PAW DFT, with a dipole correction and Gaussian smearing of 0.01 eV, extrapolated to none. r²SCAN+rVV10 relaxed the slabs at a cutoff of 570 eV with the Γ point. rev-vdW-DF2, RPBE-D3, HSE06-D3 and ωB97M-V are self-consistent single points on those structures, at 510 eV (570 for ωB97M-V). D3 is the dftd3 library's, with zero damping for RPBE and Becke–Johnson damping for HSE06. The free adsorbate is in a box, at Γ. The DFT code's cutoffs are the middle of a smooth edge, and its single points have its search for lower electronic states. The slab's runs have no spin, and that with the adsorbate was tested for a magnetic state.", "slab": "The slab was cut from the bulk crystal, with 3 trilayers, of which the lowest is held. Its back is bare and relaxed. Its cell has 72 O and 48 In, and one adsorbate on one side, which is 0.56 per nm².", "search": "The learned potential PET-MAD with D3 and another learned potential proposed poses from 240 starts and 48 further moves. DFT took a few steps in 10 trials, and went on to relax 4. The search was for the whole molecule, and didn't look for its reactions, whose products may lie much lower. Starts were put in contact, so a barrier may lie between the gas and a structure here.", "known_errors": "Against 25 measured energies of small molecules on bare MgO, TiO₂ and ZnO, r²SCAN+rVV10 passed our check. It missed them by 0.12 eV on average (20% of their mean), always binding too strongly, and changes between like cases by 0.08 eV (23%). The other methods' errors in the energies were 9% in rev-vdW-DF2, 17% in RPBE-D3, 24% in HSE06-D3 and 19% in ωB97M-V. None of those adsorbates had F or S, so this case counts as unchecked. In 76 adsorptions of molecules on silicon and, less often, its oxide and nitride, mostly weak ones, the mean differences from our values corrected to CCSD(T) were 8% (0.05 eV) for r²SCAN+rVV10, 10% for rev-vdW-DF2, 12% for ωB97M-V, 15% for RPBE-D3 and 17% for HSE06-D3. In 70 random cases, two searches that were at least as thorough as this one differed by over 0.05 eV in five (by up to 1.2 eV, or about 50%), and in a sixth only one of them found a minimum with the molecule whole. So a lower structure is missed in a few per cent or more. In 25 cases, 1.3 to 2 times the area moved the energy by 0.02 eV on average (1%), and 0.19 at most. In 27 cases on nine crystalline faces, a slab half as thick again moved it by 0.01 eV on average (1%) and 0.08 at most, but on rutile TiO₂(110) the thickness moved it by up to 0.3 eV (12%).", "adsorption_energy_eV": {"r²SCAN+rVV10": -0.44, "rev-vdW-DF2": -0.26, "RPBE-D3": -0.26, "HSE06-D3": -0.36, "ωB97M-V": -0.42}, "agreement": "The 5 functionals agree on the sign. They span 0.18 eV, or 41% of r²SCAN+rVV10's value.", "in_r²SCAN+rVV10": {"geometry": {"about": "A bond here is a distance within 0.4 Å of the sum of two covalent radii, or 0.3 Å with H.", "binding": "No atom of it is within bonding distance of the surface, and it has no ordinary hydrogen bond.", "pair_that_comes_nearest_to_a_bond_ang": {"adsorbate F to surface In": 2.84}, "height_of_its_lowest_F_over_the_outermost_O_ang": 1.18, "its_most_changed_bonds_free_and_adsorbed_ang": {"S–F": [[1.574, 1.593], [1.574, 1.557], [1.574, 1.59], [1.574, 1.562]]}, "largest_move_in_the_slab_but_for_H_ang": {"O": 0.02}, "shortest_distance_to_its_periodic_images_ang": 11.62}, "parts_of_the_energy_eV": {"straining_the_slab": 0.0, "straining_the_adsorbate": 0.02, "joining_the_two_in_those_shapes": -0.46}, "rVV10's_term_within_the_whole_eV": -0.27, "bader_charges_e": {"net_on_the_adsorbate's_atoms": -0.04}, "dipole_of_the_free_adsorbate_debye": 0.0, "shift_of_the_vacuum_level_on_adsorption_eV": -0.25, "structure": {"about": "In Å, from the slab's nearest atom, with z along the outward normal.", "cell_ang": [[14.324, 0.0, 0.0], [-7.162, 12.405, 0.0], [0.0, 0.0, 29.0]], "adsorbate": ["S -0.15 2.26 3.46", "F -0.63 3.53 4.23", "F -0.68 1.33 4.59", "F 1.25 2.34 4.15", "F -1.55 2.17 2.71", "F 0.39 3.19 2.28", "F 0.34 0.99 2.64"], "nearest_atoms_of_the_slab": ["In 0.00 0.00 0.00", "In -2.10 3.41 0.13", "In 1.84 3.60 -0.23", "O -3.81 2.24 0.72", "O 1.72 5.52 0.59", "O 1.67 -1.09 0.59", "O -0.24 4.02 -0.76", "O 1.70 1.51 -0.29", "O -1.86 5.27 1.10", "O -1.52 1.42 -0.50", "O -1.75 -1.10 0.64", "In -3.37 0.25 0.24", "In -0.24 6.17 0.01"]}}, "orbital_levels_from_the_vacuum_eV": {"about": "A thin slab's edges differ from a thick crystal's, and may be those of either face. An empty level within 1.2 eV of the vacuum is left out.", "r²SCAN+rVV10": {"clean_slab_over_the_whole_zone": {"highest_filled": -6.5, "lowest_empty": -5.09}, "free_adsorbate": {"highest_filled": -10.69, "lowest_empty": -2.46}, "with_the_adsorbate_on_the_mesh": {"highest_filled": -6.27, "lowest_empty": -4.84, "shares_of_those_on_the_adsorbate": [0.0, 0.02]}}, "HSE06": {"clean_slab_over_the_whole_zone": {"highest_filled": -7.18, "lowest_empty": -4.79}, "free_adsorbate": {"highest_filled": -12.01, "lowest_empty": -2.0}, "with_the_adsorbate_on_the_mesh": {"highest_filled": -6.95, "lowest_empty": -4.55, "shares_of_those_on_the_adsorbate": [0.0, 0.01]}}}, "runs_below": "They are those on the slab with its adsorbate, and any that ran out of memory. The references' had like inputs, and are left out with their warnings. The first steps were stopped after six on purpose, which the DFT code can call a failure.", "run_times": ["relaxations with a learned potential, and not DFT (127 atoms): 45 s on one shared H100.", "search for poses with the learned potential PET-MAD-S 1.6.0 and D3 (127 atoms): 1,845 s on 16 vCPUs (AMD EPYC).", "r²SCAN+rVV10 first steps from several poses in the DFT code, 3 runs (127 atoms): 375 to 819 s each on 8 vCPUs (AMD EPYC).", "r²SCAN+rVV10 relaxation, 2 runs (127 atoms): 214 to 737 s each on 8 vCPUs (Intel Xeon).", "r²SCAN+rVV10 single point, 2 runs (127 atoms): 293 to 339 s each on 16 vCPUs (AMD EPYC, Intel Xeon).", "rev-vdW-DF2 and RPBE single points (127 atoms): 199 s on 8 vCPUs (Intel Xeon).", "HSE06 single point (127 atoms): 721 s on 8 vCPUs (AMD EPYC).", "run in the DFT code that needed more memory: 746 s on 8 vCPUs (AMD EPYC).", "ωB97M-V single point (127 atoms): 1,369 s on 16 vCPUs (Intel Xeon)."]}